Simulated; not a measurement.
{"property": "adsorption energy", "adsorbate": "NbCl5", "adsorbate_name": "niobium pentachloride", "adsorbate_formula": "Cl5Nb", "surface": "Ru(0001), with a quarter layer of O in hcp hollows (2×2)", "series": ["Adsorption of the compounds MCl5 on Ru(0001), with a quarter layer of O in hcp hollows (2×2), changing the central atom M", "Adsorption of NbCl5 on the metals, nitrides and oxides that meet in selective deposition, changing the surface", "Adsorption of NbCl5 on Ru(0001), changing how the surface is ended"], "definition": "The energy of the slab with one adsorbate, less those of the relaxed clean slab and the free adsorbate, so that a negative one means binding. It has no zero-point, thermal or spin–orbit term.", "method": "Plane-wave PAW DFT, with a dipole correction and Gaussian smearing of 0.2 eV, extrapolated to none. r²SCAN+rVV10 relaxed the slabs at a cutoff of 570 eV with a shifted 2×2 mesh, and their energies are single points with a shifted 3×3 mesh. rev-vdW-DF2 and vdW-DF2 each relaxed the lowest structure and its references again, with no search of its own (so a looser form may be lower in it) and with the slab scaled to its own lattice, at 510 eV (570 for vdW-DF2). The free adsorbate is in a box, at Γ with 0.01 eV of smearing. The DFT code's cutoffs are the middle of a smooth edge, and its single points have its search for lower electronic states. The slab's runs have no spin, and that with the adsorbate was tested for a magnetic state.", "slab": "The slab was cut from the bulk crystal, with 4 atomic layers. The lowest 2 are held at the bulk's places. Its cell has 64 Ru and 4 O, and one adsorbate on one side, which is 0.99 per nm².", "search": "The learned potential PET-MAD with D3 and another learned potential proposed poses from 208 starts and 48 further moves. DFT took a few steps in 10 trials, and went on to relax 3. The search was for the whole molecule, and didn't look for its reactions, whose products may lie much lower. Starts were put in contact, so a barrier may lie between the gas and a structure here.", "known_errors": "This sort of face wasn't checked against measurements. On others r²SCAN+rVV10 mostly bound small adsorbates too strongly, with mean errors of 23% for atoms, radicals and CO on bare metals, 31% for other molecules there and 41% on bare conducting compounds. Against the RPA on its own structures, on Cu, Ru, Mo and TiN, r²SCAN+rVV10 bound molecules more strongly by 0.42 eV on average (44%, in 38 cases), and atoms and radicals by 0.45 eV (12%, in 17). rev-vdW-DF2 did so by 21% and 13%. In 70 random cases, two searches that were at least as thorough as this one differed by over 0.05 eV in five (by up to 1.2 eV, or about 50%), and in a sixth only one of them found a minimum with the molecule whole. So a lower structure is missed in a few per cent or more. In 25 cases, 1.3 to 2 times the area moved the energy by 0.02 eV on average (1%), and 0.19 at most. On ten metallic faces two more held layers moved CO's and O's energies by 0.06 eV on average (2%), and by 0.13 at most.", "adsorption_energy_eV": {"r²SCAN+rVV10": -3.39, "rev-vdW-DF2": -2.94, "vdW-DF2": -1.92}, "agreement": "The 3 functionals agree on the sign. They span 1.47 eV, or 43% of r²SCAN+rVV10's value.", "log10_of_the_desorption_rate_per_s": {"about": "Only an estimate, which takes the binding energy for the barrier. Its prefactor of 1e16 per second is assumed, and could be off by two or three powers of ten. Each 0.1 eV of error in the energy is about another, and r²SCAN+rVV10 mostly binds too strongly, so the true rate is probably higher, and may lie outside the range. A reaction may come first.", "150 °C": {"r²SCAN+rVV10": -24, "range_over_the_functionals": [-24, -7]}, "300 °C": {"r²SCAN+rVV10": -14, "range_over_the_functionals": [-14, -1]}}, "in_r²SCAN+rVV10": {"geometry": {"about": "A bond here is a distance within 0.4 Å of the sum of two covalent radii, or 0.3 Å with H.", "binding": "Its Nb is bonded to 1 O of the surface; 2 of its Cl are each bonded to 1 Ru of the surface; 1 of its Cl is bonded to 2 Ru of the surface.", "bonds_to_the_surface": {"adsorbate Nb (which had bonds to 5 Cl) to surface O (which had bonds to 3 Ru)": {"ang": [2.04], "bond_index_ICOBI": [0.57]}, "adsorbate Cl (which had bonds to 1 Nb) to surface Ru": {"ang": [2.46, 2.46], "bond_index_ICOBI": [0.3, 0.29]}, "adsorbate Cl (which had bonds to 1 Nb) to surface Ru (which had 1 O among its neighbours)": {"ang": [2.47, 2.47], "bond_index_ICOBI": [0.26, 0.26]}}, "height_of_its_lowest_Cl_over_the_outermost_O_ang": 0.98, "its_most_changed_bonds_free_and_adsorbed_ang": {"Nb–Cl": [[2.272, 2.665], [2.324, 2.469], [2.324, 2.459], [2.273, 2.328]]}, "largest_move_in_the_slab_but_for_H_ang": {"O": 0.1}, "shortest_distance_to_its_periodic_images_ang": 5.92}, "parts_of_the_energy_eV": {"straining_the_slab": 0.29, "straining_the_adsorbate": 2.14, "between_its_periodic_images_without_the_slab": -0.02, "joining_the_two_in_those_shapes": -5.8}, "rVV10's_term_within_the_whole_eV": -0.92, "bader_charges_e": {"net_on_the_adsorbate's_atoms": -0.34, "at_its_closest_bonds_before_and_after": {"adsorbate Nb (which had bonds to 5 Cl)": [2.41, 2.23], "surface O (which had bonds to 3 Ru)": [-0.93, -1.06], "surface Ru": [-0.01, 0.11], "adsorbate Cl (which had bonds to 1 Nb)": [-0.51, -0.54]}}, "dipole_of_the_free_adsorbate_debye": 0.01, "work_function_clean_and_covered_eV": [5.29, 5.86], "d_band_centre_of_the_clean_site_from_the_fermi_level_eV": {"Ru": -1.64}, "vibrations": {"about": "Harmonic and unscaled. The slab is fixed but for atoms bonded to the adsorbate (unless 6.5 or more times as heavy as their partner), so some modes are partly the slab's. The zero-point change is with all of it fixed. The adsorbed list has only modes with over 12% of their kinetic energy on the adsorbate, so it may lack the Nb–O stretching against the surface, in which mostly the slab's lighter atom moves. Modes against the surface are rough, and those under 100 cm⁻¹ aren't listed.", "free_per_cm": [433, 431, 396, 392, 320, 182, 182, 176, 147, 147], "adsorbed_per_cm": [383, 356, 279, 269, 261, 259, 239, 236, 192, 188, 180, 178, 166, 165, 161, 156, 143, 114, 112, 101], "change_of_zero_point_energy_on_adsorption_eV": 0.02}, "other_relaxed_structures": [{"binding": "Its Nb is bonded to 1 O of the surface; 2 of its Cl are each bonded to 1 Ru of the surface.", "closest_bonds": ["adsorbate Nb (which had bonds to 5 Cl) to surface O (which had bonds to 3 Ru), 1.89 Å", "adsorbate Cl (which had bonds to 1 Nb) to surface Ru, 2.41 Å"], "energy_from_the_same_zero_eV": -2.68}, {"binding": "It is split into Cl4Nb (bonded to the surface's O and Ru) and Cl (bonded to the surface's Ru). Within the adsorbate 1 Nb–Cl bond opened. Within the slab 2 Ru–O bonds opened.", "energy_from_the_same_zero_eV": -3.33}], "structure": {"about": "In Å, from the slab's nearest atom, with z along the outward normal.", "cell_ang": [[10.788, 0.0, 0.0], [-5.394, 9.343, 0.0], [0.0, 0.0, 28.0]], "adsorbate": ["Nb -0.03 1.34 1.53", "Cl 0.02 2.40 3.61", "Cl -0.01 3.93 0.91", "Cl -0.09 -0.67 2.70", "Cl -2.46 1.55 1.21", "Cl 2.41 1.52 1.20"], "nearest_atoms_of_the_slab": ["O 0.00 0.00 0.00", "Ru 2.66 1.56 -1.25", "Ru -2.69 1.56 -1.25", "Ru 1.28 3.91 -1.20", "Ru -1.30 3.90 -1.20", "Ru -0.01 1.60 -1.25", "O -2.79 4.73 -0.10", "O 2.77 4.72 -0.10", "Ru -0.02 6.27 -1.30", "Ru 1.42 -0.82 -1.25", "Ru -1.44 -0.82 -1.25", "O -5.41 0.00 -0.09", "Ru 3.95 -0.81 -1.22", "Ru -3.98 -0.81 -1.22", "Ru -4.15 3.87 -1.22", "Ru 4.13 3.86 -1.22", "Ru -5.41 1.66 -1.21"]}}, "as_the_other_functionals_relaxed_it": {"rev-vdW-DF2": {"lattice_longer_by_percent": 0.5, "bond_from_its_Nb_to_O_ang": 2.04}, "vdW-DF2": {"lattice_longer_by_percent": 3.6, "bond_from_its_Nb_to_O_ang": 2.07}}, "orbital_levels_from_the_vacuum_eV": {"about": "An empty level within 1.2 eV of the vacuum is left out.", "r²SCAN+rVV10": {"free_adsorbate": {"highest_filled": -8.13, "lowest_empty": -4.95}}}, "runs_below": "They are those on the slab with its adsorbate, and any that ran out of memory. The references' had like inputs, and are left out with their warnings. The first steps were stopped after six on purpose, which the DFT code can call a failure.", "run_times": ["relaxations with a learned potential, and not DFT (74 atoms): 21 s on one shared H100.", "search for poses with the learned potential PET-MAD-S 1.6.0 and D3 (74 atoms): 766 s on 16 vCPUs (AMD EPYC).", "r²SCAN+rVV10 first steps from several poses in the DFT code, 3 runs (74 atoms): 712 to 2,037 s each on 8 vCPUs (AMD EPYC, Intel Xeon).", "r²SCAN+rVV10 relaxation (74 atoms): 246 s on 8 vCPUs (AMD EPYC).", "r²SCAN+rVV10 forces at displaced structures, for vibrations, in the DFT code (74 atoms): 6,669 s on 8 vCPUs (Intel Xeon).", "r²SCAN+rVV10 single point (74 atoms): 2,030 s on 16 vCPUs (AMD EPYC).", "r²SCAN+rVV10 single point, 2 runs (74 atoms): 536 to 541 s each on 8 vCPUs (AMD EPYC).", "rev-vdW-DF2 relaxation (74 atoms): 587 s on 8 vCPUs (Intel Xeon).", "rev-vdW-DF2 single point (74 atoms): 97 s on 8 vCPUs (AMD EPYC).", "vdW-DF2 relaxation (74 atoms): 235 s on 8 vCPUs (AMD EPYC).", "vdW-DF2 single point (74 atoms): 175 s on 8 vCPUs (Intel Xeon)."]}